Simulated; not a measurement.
{"material": "amorphous C₈₃N₉Si₈ at 2.609 g/cm³", "nominal_atomic_percent": {"C": 83.0, "N": 9.0, "Si": 8.0}, "how_its_cells_were_made": "Learned potentials (NEPs) cooled 6 melts of about 99 atoms (starting temperature 4600 to 5200 K) at 10 to 670 K/ps, at the stated density. Of several coolings of each, the amorphous one of lowest energy was annealed by the learned potential PET-MAD. The amorphous ones were 5 from NEP89. VASP, in r²SCAN+rVV10 without spin, then relaxed each glass's atoms at 0 K. Springs hindered gas molecules from forming while it was hot. The density is an input. So fast a quench leaves far more dangling bonds than a real film has, and the composition may really crystallise or unmix.", "remarks": ["Some of these results are doubtful; see the notes after them."], "cell": "Number 2 of 5. One cell's values scatter about the glass's.", "atoms_in_the_cell": {"C": 85, "N": 10, "Si": 8}, "structure": {"method": "A learned potential's quench, last relaxed in r²SCAN+rVV10 by our DFT code.", "cubic_cell_side_angstrom": 9.59, "positions_angstrom": {"C": [[9.29, 8.96, 1.65], [7.35, 1.28, 3.73], [2.86, 0.96, 6.56], [5.65, 9.22, 8.5], [2.53, 7.68, 6.84], [7.69, 0.62, 0.29], [2.91, 8.27, 2.76], [2.26, 5.58, 3.75], [9.47, 5.14, 2.25], [4.04, 9.16, 0.71], [0.09, 4.71, 8.86], [7.39, 0.92, 7.44], [6.6, 3.02, 2.09], [5.16, 2.16, 4.41], [8.4, 1.82, 7.48], [3.91, 7.96, 0.03], [0.02, 6.82, 5.95], [0.66, 2.87, 1.77], [9.2, 8.96, 4.78], [9.51, 3.31, 5.6], [1.02, 1.21, 5.31], [4.92, 0.4, 0.02], [2.24, 1.43, 9.37], [7.39, 4.06, 2.43], [8.63, 1.65, 4.09], [7.89, 8.59, 4.44], [1.72, 8.49, 5.98], [4.76, 7.91, 8.38], [3.0, 6.89, 0.33], [7.22, 9.46, 8.51], [6.19, 6.89, 4.35], [3.63, 0.94, 2.84], [6.15, 1.14, 6.76], [8.24, 4.84, 1.43], [0.79, 6.01, 6.84], [3.57, 6.12, 3.97], [5.81, 5.58, 4.76], [2.76, 2.04, 2.8], [3.14, 9.49, 1.85], [2.92, 3.18, 3.61], [6.82, 4.52, 5.21], [6.62, 3.3, 6.18], [6.95, 9.56, 3.96], [7.42, 3.68, 3.97], [9.28, 2.68, 0.8], [1.07, 2.48, 5.89], [3.92, 4.16, 6.87], [0.07, 4.91, 7.51], [8.63, 3.91, 0.11], [1.68, 1.91, 1.97], [5.22, 7.88, 3.84], [1.65, 7.79, 2.87], [0.43, 7.74, 2.0], [4.7, 0.82, 3.7], [9.56, 1.55, 8.36], [1.95, 4.24, 3.4], [0.4, 0.34, 1.01], [6.47, 2.49, 3.53], [1.36, 1.71, 8.29], [7.93, 8.99, 1.24], [2.05, 6.39, 7.25], [1.94, 0.28, 5.85], [9.12, 1.27, 0.21], [4.47, 5.35, 4.77], [2.16, 2.27, 7.03], [0.14, 6.39, 2.72], [5.2, 0.4, 7.34], [3.9, 7.46, 3.5], [0.8, 4.08, 2.55], [1.83, 0.72, 1.07], [3.99, 4.2, 5.52], [9.54, 0.71, 4.59], [8.77, 4.22, 6.61], [7.97, 5.16, 5.8], [0.47, 8.06, 5.53], [8.33, 6.41, 5.49], [7.48, 7.29, 4.7], [5.58, 9.25, 3.81], [3.95, 3.13, 4.53], [3.86, 0.12, 7.07], [3.68, 8.34, 7.34], [7.78, 3.22, 7.28], [5.94, 2.19, 5.8], [8.7, 3.0, 4.49], [1.35, 6.54, 3.42]], "N": [[4.39, 5.15, 7.74], [3.1, 3.26, 7.62], [7.26, 6.44, 8.57], [0.17, 7.92, 8.79], [1.1, 5.34, 9.54], [5.02, 1.78, 0.07], [7.44, 3.5, 8.87], [5.55, 5.8, 0.64], [7.18, 7.94, 1.21], [3.41, 4.18, 0.47]], "Si": [[6.65, 2.28, 0.38], [7.15, 6.31, 0.79], [1.09, 7.05, 0.3], [8.2, 7.86, 8.44], [2.74, 5.39, 8.71], [3.55, 2.69, 9.32], [3.99, 5.56, 1.23], [5.54, 6.18, 8.47]]}}, "density": {"method": "It's an input.", "g_per_cm3": 2.61}, "pressure": {"method": "The static pressure at that density, in r²SCAN+rVV10 by our DFT code.", "known_error": "It was within 1.5 GPa of VASP's in 19 films. It depends on the quench, and isn't a prediction of a deposited film's stress.", "gpa": 0.8}, "thermal_conductivity": {"method": "Calculated by the harmonic theory of Allen and Feldman, in r²SCAN+rVV10 without spin, by our plane-wave PAW DFT code. That relaxed the cell's atoms again at its volume, to 0.003 eV/Å, and found its force constants by perturbation theory, at 500 eV and the k-point (¼, ¼, ¼). They were interpolated to 4×4×4 wavevectors. The long-ranged forces of the Born charges are left out in this cell, where the filled and empty levels at that k-point, which may be a defect's, lie within 0.5 eV, and the levels there are smeared by 0.05 eV. A mode's diffusivity sums its couplings to the others by the heat flux, and we gave that sum's delta function a Gaussian's standard deviation of 2.5 meV, which is four spacings of the lower half of the modes. The modes have Bose–Einstein statistics, and the structure is frozen at every temperature. Anharmonicity, the long free paths of sound waves, any electrons' heat and a film's interfaces are left out.", "known_error": "It failed its check, and can read far too low. For 17 films of silicon nitride, silicon and carbon at room temperature, it gave a median 0.7 of the measured value, and 0.4 to 1.0 for eight in ten. It told them apart no better than one constant does. Hydrogenated silicon came out at a third of the measured value, and a bulk diamond-like carbon at under a tenth. Three carbon films read 0.8 to 1.5 at room temperature, and 0.4 to 0.9 at 100 K.", "cautions": ["Some of these results are doubtful; see the notes after them."], "at_300_k_w_per_m_k": 1.76, "along_x_y_and_z_at_300_k_w_per_m_k": [2.09, 2.08, 1.13], "by_temperature_w_per_m_k": {"100 K": 0.46, "150 K": 0.834, "200 K": 1.19, "250 K": 1.5, "300 K": 1.76, "400 K": 2.15, "500 K": 2.4, "600 K": 2.56}, "notes_on_the_results": {"cautions": ["In this cell, halving or doubling the Gaussian changes the value at 100 K by 18%."]}}, "notes_on_the_results": {"remarks": ["1 of the 6 melts ended with crystallites or stacked layers, and is left out."]}, "run_times": ["r²SCAN+rVV10 relaxation, perturbation theory and Allen–Feldman sums in our DFT code (103 atoms): 399 s on 16 vCPUs (AMD EPYC)."]}